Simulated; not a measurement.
{"formula": "AlWO4", "space_group": "Cmmm", "property": "barrier to an ion's migration", "of": {"ion": "Al", "charge": 3, "mechanism": "vacancy", "path": "the easiest"}, "method": {"name": "r²SCAN+U (U = 3 eV on W) in a supercell, on paths from nudged elastic bands in the learned potential PET-OMat", "program": "The DFT code, with UPET 0.3.1 and ASE 3.30 for the paths"}, "notes": ["The barrier is the least energy, above the lowest form of one isolated vacancy, at which the hops that were found join into an endless path. The energy to make the vacancy, its binding to other defects, and zero-point motion are left out.", "The supercell has 72 atoms and repeats every 9.0 Å, with the crystal's lattice held. The vacancy is made by removing Al³⁺, against a uniform background charge, so no polaron goes with it. A real vacancy may take a lower charge than that.", "The potential's own figures and the size corrections come from structures that the learned potential PET-OMat relaxed and DFT didn't. The potential was trained on PBE, and has no notion of charge.", "Each energy has its own size correction, for the strain between the defect and its periodic copies, which the potential finds in a cell of 288 atoms. By a sum over point charges, the charge's interaction with its copies makes the barrier too high by about 1.0 eV divided by the static permittivity, which wasn't calculated.", "The search follows a limited number of forms and hops, and can miss a lower path.", "Fixed settings of the search for hops, unless a run says otherwise: BFGS relaxes the defect's forms to 0.015 eV/Å or for 150 steps, whichever comes first. Each hop is first relaxed halfway along, in up to 5 of the roomiest ways past the atoms in between. Only hops that may bear on a barrier, and a few more, get a band, by one of those ways. Another way gets one only if its middle lies below that band's top, so a lower way can be missed. A band starts with 5 to 9 images between its ends, and has springs of 1 eV/Å² and the improved tangent. FIRE moves it to 0.3 eV/Å or for 25 steps, and then, with its top image climbing and looser limits for the others, to 0.04 eV/Å or for 80 steps. A band that passes a resting place is split there. A top image that hasn't settled is then moved on its own, by BFGS. A hop is given up if its ends relax to other places, if over 0.12 eV/Å is left on its top image, or if an atom jumps over 2.2 Å between images. In a larger cell BFGS relaxes each form and saddle to 0.01 eV/Å or for 110 steps, with a saddle kept from moving along its band. Any band still running 120 minutes into the search is stopped, and so is any relaxation at 180 minutes.", "Fixed settings of DFT's correction of a hop: it takes up to 10 quasi-Newton steps, which start from the potential's force constants and move no atom over 0.2 Å. They end once the next is predicted to change the energy by under 0.02 eV, or 0.06 after the last that is allowed, and that change is added. A saddle whose first forces reach 0.15 eV/Å (rms) is also tested by a step off it, if any step is left.", "The values leave out spin–orbit coupling.", "The remaining notes are on the crystal's structure and ground state.", "A measured crystal that otherwise matches it is reported with a distortion to a lower symmetry, which the calculated one lacks.", "The gap in r²SCAN+U may be too narrow, but a U on Mo or W can also open a gap in a crystal that is really a metal.", "The magnetic orders were compared without spin–orbit coupling, which is strong on W, and can change which is lowest.", "r²SCAN+U can choose the wrong magnetic order, or give one to a crystal that really has none.", "A U can give moments to a compound with one d electron that really has none, as it does the metal SrVO₃, and VO₂, whose ions really pair."], "caution": "Some of these results are doubtful; see the notes after them.", "values": {"barrier_eV": 2.01, "path_crosses_the_crystal": "along c", "hops_calculated_in_DFT": [{"between": "two Al sites", "length_Å": 2.96, "direction": "along c", "saddle_above_the_lowest_form_eV": 2.01}], "neighbours_of_the_moving_ion": {"at_the_limiting_saddle": "3 O at 1.66 to 1.73 Å", "nearest_other_atom_there": "O at 2.18 Å", "nearest_O_there_had_they_not_moved": "1.43 to 1.70 Å", "nearest_O_when_it_is_on_its_lattice_site": "6 at 1.88 to 1.93 Å"}, "size_correction_in_the_barrier_eV": -0.2, "by_the_learned_potential_alone": {"barrier_eV": 2.2, "energies_along_the_limiting_hop_without_size_correction_eV": [0.02, 0.34, 1.56, 2.39, 2.04, 2.39, 1.8, 0.61, 0.0], "limiting_hop_bows_by_Å": 0.7}}, "structure": {"cell": {"a": 6.304, "b": 6.469, "c": 2.96}, "sites": [["Al", "2a", 0, 0, 0], ["W", "2c", 0.5, 0, 0.5], ["O", "4h", 0.1973, 0, 0.5], ["O", "4i", 0, 0.2906, 0]], "relaxed_in": "r²SCAN+U (U = 3 eV on W)", "starting_structure": "a calculated one from the Materials Project"}, "ground_state": {"method": "r²SCAN+U", "program": "dft", "energy_above_hull_meV_per_atom": 7, "magnetic_order": "antiferromagnetic"}, "notes_on_the_results": {"notes": ["In the potential, and before any correction for the cell's size, the limiting hop has a resting place on the way, 0.35 eV below the saddle.", "The supercell's net moment is 0.0 μB with the vacancy at rest, and 0.0 at the saddle. Each was started from one pattern of spins, and other states of the spins or orbitals, which weren't searched, could shift the barrier.", "On the potential's vacancy and saddle, r²SCAN+U found forces of 0.99 eV/Å (rms). Relaxing them in r²SCAN+U moved atoms by up to 0.15 Å. That took 2 steps for the vacancy and 7 steps for the saddle.", "Of 3 candidate hops, the potential has a finished band for 2. With no correction for the cell's size, it has the limiting hop's top at 2.39 eV. The lowest hop that this calculation left to the potential is one of 4.52 Å along ⟨110⟩, with its top at 2.31 eV. Those with no finished band include one of 5.40 Å along ⟨112⟩, whose roughly relaxed middle lies at 4.39 eV.", "Joining hops into one network in all three directions takes 2.31 eV without a size correction, by a calculation that rests partly on structures which only the potential relaxed.", "To the potential this lattice is squeezed, with a mean pressure of 11.6 GPa, which can shift its own values. PET-OMat learned the oxides and fluorides of W with a Hubbard U. PET-OMat takes no spins as input, and learned mostly from parallel ones.", "In the supercell the potential has 2.39 eV for the saddle that limits its own easiest path, and on the same structures, with no atom moved, a second potential, MACE-MPA-0, has 2.02 eV.", "The remaining notes are on the crystal's structure and ground state.", "The crystal lies 7 meV per atom above another structure of this formula, a measured one (COD 1544388) in space group C2/m.", "A U works against bonds between atoms of Mo or W, and favours moments in their place: in our tests with r²SCAN, it removed the pairs of MoO₂'s measured structure, and took the real La₂Mo₂O₇ from 9 to 67 meV per atom above the hull. Here such atoms have moments and lie near enough to bond, so those moments, the structure and any gap may be false, and the crystal may seem more stable than it is."]}, "run_times": {"this_property": ["The learned potential PET-OMat, relaxations and nudged elastic bands for a vacancy's hops, then single points of the smaller cell in MACE-MPA-0 (71 atoms, at least 2 paths, minima and saddles relaxed again with 287 atoms): 7.1 min on 16 vCPUs (AMD EPYC).", "The learned potential PET-OMat, finite-difference Hessian to precondition DFT's steps, 2 runs (71 atoms): 49 to 51 s each on 4 vCPUs (AMD EPYC).", "r²SCAN+U single point, 12 runs (71 atoms, 1 k-point, spin-polarised, charged cell): 35 s to 2.8 min each on 4 vCPUs (AMD EPYC), summing to 12 min.", "Together these used 2.8 vCPU-hours."]}}